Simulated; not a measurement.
{"material": "amorphous Sn₇₂In₁₇Ga₁₁ oxide", "family": "amorphous oxide semiconductors", "design": {"base": "Sn", "second": "In", "second_percent": 17, "third": "Ga", "third_percent": 11, "fourth": null, "fourth_percent": 0}, "nominal_atomic_percent": {"Ga": 3.85, "In": 5.94, "O": 65.03, "Sn": 25.17}, "method": "One cell of this glass, which learned potentials quenched from the melt and DFT then relaxed. One cell's values scatter about the glass's. Springs kept the hot anions from pairing. So fast a quench leaves more disorder than a real glass has, and the composition may really crystallise or unmix. VASP then calculated the cells in r²SCAN+rVV10 at one k-point, without spin. A cell counts as relaxed if no force is over 0.15 eV/Å. A learned potential proposes how the ions follow a strain or a field, and directions in which it slides are pinned. That can leave one cell's modulus a fifth too high. The moduli are Voigt's averages, an upper bound. Neighbours are counted within 1.32 times the cation's usual distance to its three nearest anions, and their means are over the cations. The mean bond length averages each kind of bond's median. The formation energy is from the elements' crystals and molecules, whose runs had their own cutoff and k-meshes, with no correction. The electrons' responses are plain r²SCAN's. The spectrum is of independent electrons on a finer mesh, with the empty bands raised by HSE06's shift. Tauc's line is fitted where α is 30,000 to 200,000 per cm, and no gap is given where it ends well below the cells' lowest transitions. The index is at 633 nm, from ε∞ in a finite field, with that spectrum's dispersion.", "check_against_measurements": {"summary": "Against measurements on dense films and bulk glasses of oxides and oxynitrides, this method's mean error, and its root-mean-square error in a change, were: density 1% low and 5% (45 cases); Young's modulus 18% low and 21% (29 cases); index 1% high and 3% (34 cases); dielectric constant κ 3% low and 37% (76 cases); Tauc gap 13% low and 23% (31 cases, and 1 with no value). Over amorphous materials of all sorts, they were 1% high and 2% for 50 bond lengths, and 1% high and 13% for 53 coordination numbers. No formation energy or thermal conductivity was compared.", "properties": {"density": {"bar": "met", "least_change_taken_as_resolved": "12%"}, "Young's modulus": {"bar": "missed, with an error in a change of 21% (23% among films), against a bar of 11% and 64% for predicting no change", "least_change_taken_as_resolved": "26%"}, "refractive index": {"bar": "missed, with an error in a change of 4.1% among films, against a bar of 3.5% and 19% for predicting no change", "least_change_taken_as_resolved": "7%"}, "dielectric constant κ": {"bar": "missed, with an error in a change of 37% (45% among films), against a bar of 15% and 90% for predicting no change", "least_change_taken_as_resolved": "57%"}, "mean bond length": {"bar": "missed, with an error in a change of 2.7% among films, against a bar of 2% and 22% for predicting no change", "least_change_taken_as_resolved": "4%"}, "mean coordination number": {"bar": "missed, with an error in a change of 13% (15% among films), against a bar of 10% and 69% for predicting no change", "least_change_taken_as_resolved": "17%"}}}, "atoms_in_the_cell": {"Ga": 4, "In": 6, "O": 67, "Sn": 26}, "density_g_per_cm3": 6.332, "youngs_modulus_gpa": 131.495, "mean_coordination": 5.667, "mean_bond_length_angstrom": 2.062, "formation_energy_ev_per_atom": -1.78, "bulk_modulus_gpa": 111.345, "shear_modulus_gpa": 50.452, "failures": [], "structure_from_the_learned_potential": {"cubic_cell_side_angstrom": 11.066, "positions_angstrom": {"Ga": [[10.886, 6.001, 7.326], [5.014, 7.097, 0.38], [0.728, 7.77, 2.77], [1.576, 3.386, 7.278]], "In": [[8.463, 0.832, 5.652], [0.871, 8.989, 6.146], [9.182, 9.05, 4.581], [10.859, 6.862, 10.715], [8.366, 3.485, 7.457], [5.971, 1.721, 0.357]], "O": [[9.347, 5.338, 6.582], [3.55, 1.525, 3.499], [7.546, 10.054, 5.422], [8.837, 4.284, 4.11], [6.809, 7.262, 6.395], [6.802, 4.665, 6.605], [3.975, 2.388, 0.18], [3.948, 5.539, 5.057], [8.141, 2.299, 0.639], [0.003, 8.257, 4.355], [7.85, 8.304, 8.896], [9.841, 8.894, 6.587], [9.945, 11.031, 4.37], [0.357, 1.756, 9.867], [6.007, 3.163, 2.311], [1.141, 1.583, 7.054], [0.283, 4.372, 8.157], [2.477, 3.409, 9.041], [4.075, 5.472, 10.961], [5.514, 7.523, 9.607], [4.775, 5.374, 8.123], [0.684, 9.9, 8.046], [6.214, 3.611, 10.423], [5.541, 9.112, 3.764], [3.383, 9.946, 2.268], [7.546, 1.639, 3.92], [10.535, 7.173, 8.678], [9.662, 2.465, 6.141], [9.798, 7.37, 1.468], [8.875, 2.777, 9.311], [8.057, 4.845, 1.479], [2.469, 10.561, 10.261], [5.868, 9.923, 7.753], [7.556, 9.964, 0.26], [1.515, 3.633, 0.92], [10.078, 2.509, 2.782], [2.388, 7.702, 3.847], [8.798, 7.03, 4.14], [4.2, 6.499, 2.1], [1.487, 5.73, 10.544], [9.837, 0.34, 1.06], [10.474, 8.999, 10.51], [8.172, 9.169, 2.645], [6.614, 5.873, 3.668], [3.042, 3.153, 6.149], [4.878, 0.667, 5.54], [9.054, 10.937, 8.967], [1.064, 5.83, 2.896], [7.187, 1.641, 7.066], [0.842, 4.454, 5.529], [7.936, 5.289, 8.972], [1.254, 6.868, 6.453], [3.372, 0.494, 7.606], [2.071, 10.408, 5.021], [1.494, 0.811, 1.566], [10.107, 4.762, 10.78], [6.686, 7.462, 1.216], [5.866, 0.448, 2.06], [4.999, 2.811, 8.057], [4.055, 8.68, 5.914], [4.974, 9.081, 0.335], [3.222, 4.135, 2.639], [5.413, 3.427, 4.715], [1.032, 1.876, 4.233], [1.613, 7.792, 1.062], [0.236, 9.681, 2.132], [5.898, 0.442, 9.726]], "Sn": [[0.746, 3.841, 10.125], [4.351, 3.938, 9.688], [8.159, 4.176, 10.611], [3.522, 9.263, 4.087], [5.541, 1.589, 3.798], [6.339, 9.463, 9.734], [11.022, 0.659, 2.861], [1.968, 9.868, 0.925], [5.956, 9.061, 5.924], [9.764, 9.091, 8.556], [2.778, 2.327, 1.792], [9.397, 9.432, 1.054], [6.231, 9.527, 1.891], [6.589, 6.529, 8.28], [4.957, 4.87, 3.268], [8.1, 3.079, 2.597], [10.612, 3.281, 4.606], [2.691, 1.193, 5.573], [2.45, 5.593, 1.284], [2.0, 5.969, 4.788], [1.662, 0.443, 8.714], [9.492, 1.187, 10.333], [5.413, 0.859, 7.724], [7.874, 5.736, 5.296], [4.795, 4.147, 6.48], [8.071, 6.663, 2.336]]}}, "structure_relaxed_by_dft": {"cubic_cell_side_angstrom": 11.037, "positions_angstrom": {"Ga": [[10.862, 5.991, 7.314], [4.987, 7.076, 0.375], [0.697, 7.739, 2.753], [1.557, 3.373, 7.247]], "In": [[8.468, 0.816, 5.657], [0.883, 8.962, 6.147], [9.158, 9.017, 4.578], [10.866, 6.86, 10.687], [8.359, 3.481, 7.427], [5.954, 1.717, 0.367]], "O": [[9.316, 5.336, 6.568], [3.554, 1.515, 3.494], [7.517, 10.032, 5.395], [8.807, 4.277, 4.101], [6.767, 7.249, 6.369], [6.782, 4.651, 6.588], [3.957, 2.374, 0.19], [3.939, 5.533, 5.048], [8.12, 2.287, 0.633], [0.014, 8.223, 4.365], [7.821, 8.28, 8.882], [9.808, 8.871, 6.574], [9.935, 10.994, 4.357], [0.356, 1.73, 9.849], [5.992, 3.159, 2.304], [1.131, 1.566, 7.012], [0.264, 4.352, 8.142], [2.464, 3.368, 9.016], [4.064, 5.441, 10.942], [5.462, 7.519, 9.571], [4.747, 5.37, 8.106], [0.677, 9.884, 8.032], [6.197, 3.606, 10.394], [5.52, 9.06, 3.752], [3.383, 9.924, 2.26], [7.552, 1.629, 3.915], [10.501, 7.161, 8.668], [9.661, 2.464, 6.115], [9.798, 7.349, 1.476], [8.87, 2.783, 9.28], [8.044, 4.835, 1.476], [2.468, 10.521, 10.219], [5.841, 9.893, 7.737], [7.537, 9.94, 0.263], [1.483, 3.613, 0.937], [10.06, 2.509, 2.752], [2.391, 7.673, 3.804], [8.8, 7.0, 4.128], [4.191, 6.486, 2.103], [1.504, 5.699, 10.5], [9.812, 0.345, 1.066], [10.45, 9.002, 10.485], [8.146, 9.131, 2.645], [6.594, 5.871, 3.656], [3.035, 3.149, 6.117], [4.874, 0.619, 5.515], [8.997, 10.912, 8.933], [1.045, 5.796, 2.893], [7.173, 1.642, 7.046], [0.838, 4.455, 5.518], [7.898, 5.301, 8.969], [1.281, 6.854, 6.462], [3.371, 0.498, 7.581], [2.049, 10.387, 4.994], [1.498, 0.797, 1.552], [10.082, 4.76, 10.758], [6.681, 7.43, 1.185], [5.863, 0.443, 2.069], [4.98, 2.807, 8.027], [4.016, 8.645, 5.911], [4.946, 9.069, 0.344], [3.204, 4.125, 2.647], [5.403, 3.414, 4.707], [1.048, 1.894, 4.192], [1.62, 7.756, 1.04], [0.244, 9.646, 2.129], [5.873, 0.446, 9.707]], "Sn": [[0.737, 3.822, 10.103], [4.333, 3.918, 9.66], [8.14, 4.171, 10.583], [3.505, 9.24, 4.079], [5.548, 1.575, 3.803], [6.314, 9.444, 9.711], [11.0, 0.658, 2.848], [1.977, 9.833, 0.915], [5.919, 9.049, 5.902], [9.729, 9.072, 8.535], [2.761, 2.321, 1.8], [9.376, 9.412, 1.061], [6.211, 9.498, 1.89], [6.555, 6.526, 8.258], [4.943, 4.86, 3.261], [8.084, 3.07, 2.587], [10.589, 3.29, 4.572], [2.68, 1.196, 5.532], [2.437, 5.577, 1.288], [1.993, 5.968, 4.776], [1.666, 0.452, 8.684], [9.459, 1.18, 10.302], [5.405, 0.861, 7.704], [7.848, 5.729, 5.282], [4.779, 4.148, 6.463], [8.059, 6.647, 2.328]]}}, "run_times": ["melt and quench on the learned potential PET-MAD-S 1.6 (with VASP's single points, to correct its pressure), 6 runs (100 to 103 atoms): 1,959 to 5,324 s each on 16 vCPUs (AMD EPYC, Intel Xeon).", "r²SCAN+rVV10 relaxation in VASP, 6 runs (100 to 103 atoms): 1,002 to 3,331 s each on 16 vCPUs (AMD EPYC).", "r²SCAN response to a field in VASP, 4 runs (100 to 103 atoms): 2,237 to 3,007 s each on 16 vCPUs (AMD EPYC).", "r²SCAN+rVV10 force constants in VASP, 4 runs (100 to 103 atoms): 1,476 to 1,918 s each on 16 vCPUs (AMD EPYC).", "r²SCAN+rVV10 elastic constants in VASP, 6 runs (100 to 103 atoms): 2,511 to 3,632 s each on 16 vCPUs (AMD EPYC).", "HSE06 levels in VASP, 4 runs (100 to 103 atoms): 257 to 494 s each on 16 vCPUs (AMD EPYC, Intel Xeon).", "r²SCAN optical spectrum in VASP, 4 runs (100 to 103 atoms): 1,239 to 1,927 s each on 16 vCPUs (AMD EPYC, Intel Xeon)."]}